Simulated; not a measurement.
{"material": "amorphous Hf₈₆Al₁₄ oxide", "family": "amorphous high-κ oxides", "design": {"base": "Hf", "second": "Al", "second_percent": 14, "third": null, "third_percent": 0, "fourth": null, "fourth_percent": 0, "nitrogen": 0}, "nominal_atomic_percent": {"Al": 4.78, "Hf": 29.35, "O": 65.87}, "method": "One cell of this glass, which learned potentials quenched from the melt and DFT then relaxed. One cell's values scatter about the glass's. Springs kept the hot anions from pairing. So fast a quench leaves more disorder than a real glass has, and the composition may really crystallise or unmix. VASP then calculated the cells in r²SCAN+rVV10 at one k-point, without spin. A cell counts as relaxed if no force is over 0.15 eV/Å. A learned potential proposes how the ions follow a strain or a field, and directions in which it slides are pinned. That can leave one cell's modulus a fifth too high. The moduli are Voigt's averages, an upper bound. Neighbours are counted within 1.32 times the cation's usual distance to its three nearest anions, and their means are over the cations. The mean bond length averages each kind of bond's median. The formation energy is from the elements' crystals and molecules, whose runs had their own cutoff and k-meshes, with no correction. The electrons' responses are plain r²SCAN's. The spectrum is of independent electrons on a finer mesh, with the empty bands raised by HSE06's shift. Tauc's line is fitted where α is 30,000 to 200,000 per cm, and no gap is given where it ends well below the cells' lowest transitions. The index is at 633 nm, from ε∞ in a finite field, with that spectrum's dispersion.", "check_against_measurements": {"summary": "Against measurements on dense films and bulk glasses of oxides and oxynitrides, this method's mean error, and its root-mean-square error in a change, were: density 1% low and 5% (45 cases); Young's modulus 18% low and 21% (29 cases); index 1% high and 3% (34 cases); dielectric constant κ 3% low and 37% (76 cases); Tauc gap 13% low and 23% (31 cases, and 1 with no value). Over amorphous materials of all sorts, they were 1% high and 2% for 50 bond lengths, and 1% high and 13% for 53 coordination numbers. No formation energy or thermal conductivity was compared.", "properties": {"density": {"bar": "met", "least_change_taken_as_resolved": "12%"}, "Young's modulus": {"bar": "missed, with an error in a change of 21% (23% among films), against a bar of 11% and 64% for predicting no change", "least_change_taken_as_resolved": "26%"}, "refractive index": {"bar": "missed, with an error in a change of 4.1% among films, against a bar of 3.5% and 19% for predicting no change", "least_change_taken_as_resolved": "7%"}, "dielectric constant κ": {"bar": "missed, with an error in a change of 37% (45% among films), against a bar of 15% and 90% for predicting no change", "least_change_taken_as_resolved": "57%"}, "Tauc gap": {"bar": "missed, with an error in a change of 23%, against a bar of 9% and 39% for predicting no change", "least_change_taken_as_resolved": "26%"}, "mean bond length": {"bar": "missed, with an error in a change of 2.7% among films, against a bar of 2% and 22% for predicting no change", "least_change_taken_as_resolved": "4%"}, "mean coordination number": {"bar": "missed, with an error in a change of 13% (15% among films), against a bar of 10% and 69% for predicting no change", "least_change_taken_as_resolved": "17%"}}}, "atoms_in_the_cell": {"Al": 6, "Hf": 29, "O": 67}, "density_g_per_cm3": 8.546, "youngs_modulus_gpa": 149.093, "mean_coordination": 6.0, "mean_bond_length_angstrom": 2.057, "formation_energy_ev_per_atom": -3.649, "bulk_modulus_gpa": 137.066, "shear_modulus_gpa": 56.53, "failures": [], "structure_from_the_learned_potential": {"cubic_cell_side_angstrom": 10.779, "positions_angstrom": {"Al": [[8.571, 8.408, 5.942], [7.749, 5.881, 4.3], [5.709, 10.207, 4.766], [3.139, 10.074, 1.271], [5.942, 7.746, 5.829], [3.508, 5.568, 6.19]], "Hf": [[3.242, 4.146, 2.881], [9.323, 3.909, 6.608], [7.289, 6.422, 8.782], [0.196, 9.915, 0.541], [5.802, 1.755, 1.88], [7.196, 2.354, 4.65], [2.04, 3.874, 8.199], [5.157, 7.49, 2.757], [8.124, 9.823, 3.001], [8.782, 7.057, 1.099], [9.202, 2.063, 1.915], [1.347, 6.912, 10.33], [1.334, 1.448, 3.088], [10.191, 4.714, 3.305], [5.944, 3.433, 8.053], [5.755, 0.238, 7.719], [2.598, 9.714, 4.769], [4.295, 5.832, 10.328], [3.095, 2.158, 0.105], [0.339, 6.767, 5.609], [9.832, 0.353, 5.511], [2.43, 0.701, 7.508], [1.643, 6.951, 2.588], [7.793, 1.028, 10.066], [3.783, 8.419, 7.872], [10.236, 9.591, 8.216], [6.103, 8.722, 0.024], [4.078, 2.648, 5.607], [10.002, 4.145, 10.153]], "O": [[3.896, 10.324, 8.598], [9.918, 3.962, 1.411], [1.802, 7.877, 4.51], [7.056, 8.938, 4.829], [10.733, 6.569, 0.981], [10.556, 3.581, 8.148], [4.492, 8.938, 4.227], [6.15, 6.581, 4.379], [1.7, 8.57, 1.262], [2.719, 2.537, 3.984], [0.94, 5.098, 9.617], [4.45, 6.99, 6.498], [2.597, 10.545, 2.904], [8.63, 0.875, 3.876], [7.125, 1.744, 8.258], [7.467, 2.793, 2.616], [5.883, 5.065, 9.271], [3.638, 0.493, 5.707], [8.892, 2.082, 6.094], [1.946, 0.151, 0.228], [9.531, 10.444, 9.891], [8.881, 6.749, 5.303], [3.804, 4.566, 4.805], [6.351, 0.73, 5.788], [4.291, 0.706, 0.926], [1.399, 4.9, 2.869], [0.938, 0.272, 4.78], [3.964, 4.292, 7.341], [0.587, 8.637, 9.608], [1.847, 5.818, 6.729], [8.7, 5.608, 10.158], [8.707, 10.012, 6.928], [7.833, 4.65, 7.746], [8.225, 4.22, 4.705], [7.262, 7.486, 7.074], [10.673, 4.771, 5.4], [10.485, 2.653, 3.509], [2.058, 1.999, 9.096], [9.305, 2.279, 10.536], [5.527, 6.497, 0.987], [6.065, 3.386, 6.096], [7.867, 0.442, 1.3], [10.699, 6.694, 3.599], [6.203, 0.03, 3.156], [3.011, 6.995, 9.13], [9.52, 8.878, 1.665], [4.563, 1.867, 7.735], [7.039, 8.335, 1.931], [6.49, 10.25, 9.544], [3.578, 6.374, 3.073], [7.853, 7.868, 10.192], [0.391, 0.293, 7.361], [1.887, 2.675, 1.515], [2.306, 9.283, 6.837], [9.479, 9.353, 4.569], [10.227, 7.943, 6.999], [4.425, 3.332, 1.463], [3.404, 4.001, 9.842], [4.444, 8.859, 1.248], [10.613, 0.572, 1.903], [6.392, 2.24, 10.757], [8.391, 5.852, 2.649], [2.686, 6.104, 0.802], [5.347, 9.272, 6.704], [5.409, 7.596, 9.291], [2.184, 2.533, 6.622], [5.28, 2.4, 3.877]]}}, "structure_relaxed_by_dft": {"cubic_cell_side_angstrom": 10.759, "positions_angstrom": {"Al": [[8.551, 8.386, 5.942], [7.723, 5.859, 4.302], [5.679, 10.195, 4.759], [3.136, 10.051, 1.263], [5.927, 7.736, 5.813], [3.501, 5.559, 6.168]], "Hf": [[3.234, 4.15, 2.856], [9.296, 3.903, 6.607], [7.268, 6.412, 8.77], [0.192, 9.893, 0.541], [5.796, 1.768, 1.868], [7.187, 2.34, 4.637], [2.031, 3.872, 8.176], [5.164, 7.479, 2.751], [8.115, 9.808, 3.007], [8.756, 7.039, 1.101], [9.187, 2.06, 1.903], [1.356, 6.908, 10.325], [1.33, 1.455, 3.091], [10.164, 4.705, 3.316], [5.916, 3.422, 8.056], [5.752, 0.238, 7.698], [2.589, 9.692, 4.757], [4.291, 5.809, 10.322], [3.097, 2.141, 0.089], [0.328, 6.762, 5.6], [9.82, 0.353, 5.517], [2.434, 0.7, 7.492], [1.635, 6.931, 2.59], [7.778, 1.034, 10.033], [3.778, 8.396, 7.862], [10.187, 9.576, 8.213], [6.097, 8.716, 0.021], [4.081, 2.646, 5.586], [9.998, 4.16, 10.16]], "O": [[3.894, 10.301, 8.583], [9.914, 3.955, 1.419], [1.806, 7.854, 4.507], [7.043, 8.929, 4.813], [10.706, 6.537, 0.98], [10.538, 3.59, 8.138], [4.479, 8.918, 4.21], [6.134, 6.568, 4.381], [1.699, 8.53, 1.236], [2.729, 2.527, 3.962], [0.956, 5.094, 9.605], [4.441, 6.98, 6.488], [2.564, 10.508, 2.886], [8.633, 0.871, 3.86], [7.117, 1.741, 8.229], [7.46, 2.795, 2.608], [5.873, 5.056, 9.265], [3.652, 0.481, 5.686], [8.885, 2.073, 6.087], [1.951, 0.146, 0.214], [9.514, 10.452, 9.889], [8.864, 6.726, 5.295], [3.8, 4.56, 4.786], [6.344, 0.732, 5.773], [4.292, 0.694, 0.938], [1.391, 4.89, 2.883], [0.947, 0.278, 4.782], [3.965, 4.288, 7.32], [0.559, 8.614, 9.592], [1.844, 5.809, 6.717], [8.673, 5.6, 10.151], [8.667, 9.992, 6.923], [7.809, 4.653, 7.737], [8.21, 4.204, 4.701], [7.246, 7.481, 7.059], [10.653, 4.764, 5.406], [10.466, 2.644, 3.51], [2.045, 1.988, 9.07], [9.265, 2.305, 10.51], [5.545, 6.493, 0.978], [6.062, 3.369, 6.09], [7.834, 0.454, 1.288], [10.669, 6.684, 3.591], [6.195, 0.044, 3.156], [3.007, 6.975, 9.126], [9.511, 8.865, 1.669], [4.546, 1.859, 7.72], [7.033, 8.321, 1.933], [6.492, 10.227, 9.514], [3.58, 6.368, 3.062], [7.846, 7.866, 10.174], [0.379, 0.282, 7.349], [1.895, 2.673, 1.505], [2.302, 9.273, 6.821], [9.476, 9.324, 4.576], [10.19, 7.917, 7.007], [4.424, 3.337, 1.44], [3.409, 3.975, 9.806], [4.433, 8.834, 1.241], [10.6, 0.583, 1.885], [6.346, 2.239, 10.699], [8.366, 5.84, 2.655], [2.683, 6.054, 0.815], [5.332, 9.257, 6.682], [5.396, 7.585, 9.273], [2.187, 2.525, 6.6], [5.274, 2.4, 3.857]]}}, "run_times": ["melt and quench on the learned potential PET-MAD-S 1.6 (with VASP's single points, to correct its pressure), 3 runs (97 atoms): 2,963 to 7,247 s each on 4 vCPUs (AMD EPYC, Intel Xeon).", "r²SCAN+rVV10 relaxation in VASP, 6 runs (97 to 102 atoms): 261 to 486 s each on 16 vCPUs (AMD EPYC, Intel Xeon).", "r²SCAN response to a field in VASP, 4 runs (97 to 102 atoms): 1,093 to 2,448 s each on 16 vCPUs (AMD EPYC, Intel Xeon).", "r²SCAN+rVV10 force constants in VASP, 4 runs (97 to 102 atoms): 506 to 1,133 s each on 16 vCPUs (AMD EPYC).", "r²SCAN+rVV10 elastic constants in VASP, 5 runs (97 to 102 atoms): 752 to 1,964 s each on 16 vCPUs (AMD EPYC, Intel Xeon).", "HSE06 levels in VASP, 4 runs (97 to 102 atoms): 182 to 470 s each on 16 vCPUs (AMD EPYC, Intel Xeon).", "r²SCAN optical spectrum in VASP, 4 runs (97 to 102 atoms): 512 to 735 s each on 16 vCPUs (AMD EPYC, Intel Xeon).", "melt and quench on the learned potential PET-MAD-S 1.6, 3 runs (100 to 102 atoms): 5,685 to 9,677 s each on 4 vCPUs (AMD EPYC).", "r²SCAN+rVV10 elastic constants in VASP, with no result: 1,196 s on 16 vCPUs (AMD EPYC)."]}